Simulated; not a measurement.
{"formula": "SrCa2Zn2Ga2", "space_group": "R-3m", "property": "optical response and colour of a metal", "method": {"name": "r²SCAN", "program": "dft", "known_error": "In our tests on 21 metals, its reflectance near 633 nm missed the measured one by 4 percentage points in the median, but by 19 to 28 in copper, TiN and AuAl₂, and in an earlier test by 38 in VN."}, "notes": ["The spectrum is that of independent particles, without local fields or spin–orbit coupling. The free electrons' damping isn't calculated, but taken as 0.1 eV. The transitions between bands are smeared by 0.1 eV, and their lifetimes, which would smooth peaks and dips, are left out.", "A reflectance is a flat surface's at normal incidence, and the colour is that of its mirror reflection in daylight. They and ε are means over polarisations. The film is free-standing and has that mean ε, and the sunlight is AM1.5G. The sphere is far smaller than the wavelength, and a value for a range is a mean over photon energy. The dip is the lowest clear local minimum from 390 to 750 nm, and its place is only rough.", "The lowest plasmon is taken as the first energy at which ε₁ rises through zero with an ε₂ under 2, or under 5 if that zero is sharp. The strongest peak of energy loss can lie far higher. Over 8 eV ε₁ often grazes zero, so the plasmon can be many eV wide, and another zero could have counted. Its energy hasn't been tested against measurement."], "structure": {"cell": {"a": 4.529, "c": 30.223}, "sites": [["Sr", "3a", 0, 0, 0], ["Ca", "6c", 0, 0, 0.1256], ["Zn", "6c", 0, 0, 0.4068], ["Ga", "6c", 0, 0, 0.257]], "relaxed_in": "r²SCAN", "starting_structure": "a calculated one from the Alexandria database"}, "values": {"unscreened_plasma_energy_of_free_electrons_eV": 2.94, "least_unscreened_plasma_energy_over_polarisations_eV": 2.3, "polarisation_of_plasmon_and_onset": "across c", "lowest_plasmon_eV": 11.55, "interband_onset_eV": null, "reflectance_percent": {"450 nm": 46, "550 nm": 62, "633 nm": 64, "650 nm": 63}, "permittivity_at_633_nm": {"ε1": -7.8, "ε2": 25}, "dip_in_reflectance": {"wavelength_nm": 420, "reflectance_percent": 45}, "interband_ε2": {"0.5 eV": 23, "0.75 eV": 19, "1 eV": 13, "1.25 eV": 19, "1.5 eV": 26, "2 eV": 23, "3 eV": 9.7, "5 eV": 4.9}, "plasmonic_quality_−ε1/ε2_at_633_nm": 0.31, "colour_CIELAB": {"L*": 82, "a*": -3, "b*": 13, "C*": 13}, "sunlight_absorbed_by_an_opaque_piece_percent": 46, "daylight_through_a_10_nm_film_percent": 27, "width_of_hyperbolic_range_eV": 0.0, "absorption_of_a_small_sphere_in_water_um2_per_um3": {"400 to 700 nm": 22, "700 to 1350 nm": 4.3}, "mean_interband_ε2_from_800_to_2500_nm": 19}, "ground_state": {"method": "r²SCAN", "program": "dft", "energy_above_hull_meV_per_atom": 20, "magnetic_order": "none"}, "notes_on_the_results": {"notes": ["The free electrons' plasma energy is 2.94 eV (3.2 across c and 2.3 along c). The plasmon is given for light polarised across c, where the crystal conducts best. That polarisation's ε₁ first rises through zero at 0.95 eV, but with an ε₂ of 18 that is too damped to count as a plasmon. The lowest zero that is sharp, or has little loss, is the plasmon at 11.55 eV.", "Up to 8 eV, the mean ε₂ of the transitions between bands has local peaks of 24 at 0.6 eV and 32 at 1.8 eV. For light polarised across c, the ε₂ of the transitions between bands is already over 1 at 0.3 eV, the lowest energy that is looked at, so no onset is given. A clear window, in which it stays under 1 just above the plasmon, is looked for only where the plasmon lies under 5 eV.", "At 633 nm, depending on the polarisation, it reflects 62% across c and 67% along c, a contrast of 4 points by the unrounded values.", "The absorption of a small sphere of it in water has no strong, clear peak between 0.5 and 5 eV, but rises to 100 μm² per μm³ by 5 eV. The sphere's plasmon needs ε₁ near −3.5 and a small ε₂.", "From 0.48 eV to 0.95 eV, ε₁ is negative for one polarisation and positive for another, and that is the widest of several such stretches. But to count as hyperbolic it has to be larger in size than ε₂ in both, and no such range is 0.05 eV wide. Within that stretch it comes nearest at 0.51 eV, where ε is −9.8 + 40i across c and 2.9 + 10i along c."]}, "run_times": {"this_property": ["r²SCAN single point with independent-particle optics (7 atoms, 432 k-points, 106 bands, k·p interpolation between the k-points): 52 s on 4 vCPUs (AMD EPYC)."]}}